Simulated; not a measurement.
{"formula": "CaLaPdZn", "space_group": "Amm2", "property": "orbital make-up of the electronic states", "method": {"name": "r²SCAN, with Löwdin's projections of the states", "program": "our DFT code", "known_error": "In our tests on 61 crystals, our DFT code and VASP agreed within 0.05 eV on a centre and 1 point on a share nine times in ten, but another choice of orbitals often changes a share by 10 to 60% of itself, and typically moves a centre by 0.1 eV, or by 0.3 for an early metal's d and 0.7 for a metal's p."}, "notes": ["Our DFT code projects the states on free atoms' orbitals, made orthogonal by Löwdin's method, and our own script averages over energy, so counts and shares are approximate.", "A shell's centre is the mean energy of the middle 80% of its filled states, over all its element's atoms, and its marks are the means around their 10% and 90% points. Its count includes its share of the bonds, so a formally empty shell has one too.", "In our tests against measurement (in arXiv:1505.05245 and arXiv:2007.11150), r²SCAN put the d states of Zn and Cd 1.6 to 3.2 eV too high.", "Energies are from the Fermi level, and states are counted down to −12 eV, or −17 for La 5d and Zn 3d. A shell may have gaps between its marks, so its centre is a mean and needn't be a level. Weight in a distant band can pull a mark far out, and the centre too.", "Densities of states are of both spins, and are converged to about 5%, except beside narrow peaks and in dips. Those at the Fermi level are averaged over about 0.1 eV, so beside a steep edge they take in its tail.", "The rest of the states lies in shells that aren't named, such as most elements' outer s, or in no orbital, as between the atoms. Most metals' empty p shells aren't projected on, so their neighbours' counts and shares take in part of that weight.", "The empty d shell of Ca is projected on for the shares, and not for the counts.", "The d shells of Ca and La are wide enough to take in part of the neighbours' states, so their weight in the filled states and at the Fermi level can be too high.", "The f shell of La is empty in the free atom, so its count is mixed in from other states, and its weight in the filled states and at the Fermi level depends much on the projection."], "values": {"filled_shells": {"La 5d": {"electrons_per_atom": 2.4, "centre_eV": -1.83, "lower_mark_eV": -4.3, "upper_mark_eV": -0.2}, "La 4f": {"electrons_per_atom": 0.2, "centre_eV": -1.81, "lower_mark_eV": -3.9, "upper_mark_eV": -0.2}, "Pd 4d": {"electrons_per_atom": 9.4, "centre_eV": -3.33, "lower_mark_eV": -3.9, "upper_mark_eV": -2.7}, "Zn 3d": {"electrons_per_atom": 10.0, "centre_eV": -7.43, "lower_mark_eV": -7.5, "upper_mark_eV": -7.4}}, "states_at_the_fermi_level_per_eV_per_atom": 0.75, "mean_states_per_eV_per_atom_in_ranges_from_the_fermi_level": {"−1.5 to 0 eV": 0.49, "−0.3 to 0 eV": 0.64, "0 to 0.3 eV": 0.84, "0 to 1.5 eV": 1.03}, "shares_at_the_fermi_level_percent": {"La 5d": 44, "Ca 3d": 16, "La 4f": 4, "Pd 4d": 3, "the rest": 32}, "states_at_the_fermi_level_per_eV_per_atom_of_its_element": {"Ca 3d": 0.48, "La 5d": 1.33, "La 4f": 0.12, "Pd 4d": 0.1, "Zn 3d": 0.009}}, "structure": {"cell": {"a": 4.312, "b": 4.11, "c": 11.615}, "sites": [["Ca", "2a", 0, 0, 0], ["La", "2b", 0.5, 0, 0.2794], ["Pd", "2a", 0, 0, 0.7136], ["Zn", "2b", 0.5, 0, 0.5707]], "relaxed_in": "r²SCAN", "starting_structure": "a calculated one from the Alexandria database"}, "ground_state": {"method": "r²SCAN", "program": "our DFT code", "energy_above_hull_meV_per_atom": 21, "magnetic_order": "none"}, "notes_on_the_results": {"notes": ["Within 1.5 eV of the Fermi level the density of states, per eV and atom and averaged over about 0.1 eV, is highest (1.29) at +1.25 eV. Within 1.5 eV of the Fermi level it is lowest (0.11) at the lower end of that range."]}, "run_times": {"this_property": ["Our DFT code, r²SCAN single point with density of states, 2 runs (4 atoms, 648 k-points, 4,335-point k-mesh for the density of states): 25 to 27 s each on 16 vCPUs (AMD EPYC).", "Of these, the runs added for the analysis of the shells (methods run: r²SCAN) used 7.2 vCPU-minutes.", "Of these, the runs added for the analysis of the Fermi level (methods run: r²SCAN) used 6.7 vCPU-minutes.", "A calculation may also rest on runs that weren't added for it."]}}